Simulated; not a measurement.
{"formula": "La2Rh3Sn5", "space_group": "Ibam", "property": "Bader charges", "method": {"name": "r²SCAN, with Bader's analysis of the density", "program": "our DFT code", "known_error": "In our tests on over 100 crystals, our DFT code's and VASP's mean charges of an element differed by 0.01 e in the median, and by about 0.3 e at most, in perchlorates, where our DFT code's match a calculation with all the electrons."}, "notes": ["Sites are numbered by element in the order of the structure's list, and are given only where an element's atoms differ by 0.05 e or more.", "A Bader charge is not an oxidation state: in a salt it's usually smaller, and in an alloy it also counts how the atoms share the space.", "Our own script averages the atoms' charges, and gives any maximum of the density on a bond between two like atoms of a non-metal or metalloid to those atoms.", "Electrons between the atoms, as in an electride, count as an atom's unless the density has a maximum there.", "The values leave out spin–orbit coupling."], "caution": "The crystal's structure or ground state is in some doubt; see the notes after the results.", "structure": {"cell": {"a": 10.927, "b": 12.909, "c": 6.456}, "sites": [["La", "8j", 0.2295, 0.3579, 0], ["Rh", "4a", 0, 0, 0.25], ["Rh", "8j", 0.1075, 0.6399, 0], ["Sn", "4b", 0.5, 0, 0.25], ["Sn", "8g", 0, 0.225, 0.25], ["Sn", "8j", 0.1642, 0.0891, 0]], "relaxed_in": "r²SCAN", "starting_structure": "a measured one from the Crystallography Open Database"}, "values": {"mean_charges_e": {"La": 1.51, "Rh": -1.0, "Sn": 0.0}, "charges_of_unlike_sites_e": {"Rh1": -0.77, "Rh2": -1.11, "Sn1": 0.16, "Sn2": -0.05, "Sn3": -0.04}, "mean_basin_volumes_Å3": {"La": 23.1, "Rh": 22.3, "Sn": 22.9}}, "ground_state": {"method": "r²SCAN", "program": "our DFT code", "energy_above_hull_meV_per_atom": 0, "magnetic_order": "antiferromagnetic", "kind_of_order_is_decided_in_this_method": false}, "notes_on_the_results": {"notes": ["The remaining notes are on the crystal's structure and ground state.", "Learned potentials relaxed some other structures of this formula and put them higher, and DFT didn't calculate them, so one may still be lower.", "The magnetic order is undecided, since the lowest states are too close to rank with confidence. DFT often gives a metal weak moments that the real one lacks, so this one's may not be real."]}, "run_times": {"this_property": ["Our DFT code, r²SCAN single point with Bader charges (40 atoms, 128 k-points, spin-polarised): 10 min on 16 vCPUs (AMD EPYC)."]}}